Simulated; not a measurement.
{"fragment": "Ni(CO)4", "formula": "NiC4O4", "covered_by": "CO*, 6 in the cell, or 5.2 a nm²", "face": "NiSi₂(111)", "about": "Part of a network of reactions for the thermal atomic layer deposition of NiSi2 on itself. The slab was cut from the crystal at rev-vdW-DF2's lattice (a = 5.437 Å), and is 10.9 Å thick, with its lowest 50% of atoms held and Si outermost. In rev-vdW-DF2 it had the lowest surface energy of 18 endings of 9 low-index faces that aren't polar, each in its smallest cell, at chemical potentials midway between those of the film's equilibria with its two neighbouring solids. In rev-vdW-DF2's tests of this slab with Cl, CO and an adatom, a finer k-mesh than the energies' moved an energy of adsorption by up to 0.02 eV (2.5%), a wider cell (where the site was the same) by 0.009 eV (1.1%), and more held layers by 0.01 eV (1.2%), where the percentages are of those energies' mean size.", "method": "Plane-wave PAW DFT in our DFT code. rev-vdW-DF2 made the structures and vibrations, from starts that learned potentials proposed, and r²SCAN+rVV10, optB88-vdW and RPBE are single points on those structures. optB88-vdW is close kin to rev-vdW-DF2, so their agreement shows little. RPBE has no dispersion, so it binds large fragments too weakly, to the slab and to each other. A star marks what is adsorbed. Energies are electronic, with no zero-point energy unless they say so. PET-MAD ran with D3 dispersion. The slab is Ni36Si72, with its lowest 54 atoms held, in a cell of 1.15 nm² by 30 Å, with a dipole correction. Its k-mesh is 2×2 shifted for structures and 3×3 shifted for energies, which are extrapolated from a Gaussian smearing of 0.2 eV. Each energy had a search for lower electronic states. rev-vdW-DF2's also tested for a magnet, and the other methods have spin only where it found one. In a bond or a structure the slab's atoms are marked (s) and the layer's (l), and z is from the slab's highest atom under the layer alone. Atoms count as bonded within 1.22 times the sum of their covalent radii plus 0.1 Å, and hollows of different stacking aren't told apart. Wavenumbers are with the slab held still, so by the reduced mass the stretch of a bond to one of its atoms is too low, by up to about half where that atom is much the lighter. The layer is held still too, so the stretch of a heavy atom's bond to one of its light atoms can be several times too low. The layer's copies are spectators, and whatever the equation names is added to them. Every structure has that same count, which stay whole on the slab but are arranged anew, and its energy is taken against the layer alone, as its own search arranged it, which needn't be the lowest way. What is added can squeeze the spectators into the rest of a small cell, which can cost more than on a wide face at this coverage. Only a metal atom that is added, bare or in a complex, may bond to spectators, and not if one of its ligands is their like. Any other bond to one counts as another species, and so as another step. Whether such a layer would form, or last at a process's temperature, isn't tested here.", "the_layer_alone_in_rev-vdW-DF2": {"copies_by_their_bonds": {"C to 1 Si": 4, "C to 1 Ni and 1 Si": 2}}, "known_errors": ["Against 9 binding energies of H, O and small molecules on Ru, Rh and Ir, derived from measurements, the mean absolute error was 0.33 eV (29% of the mean size) in rev-vdW-DF2, 0.49 (43%) in r²SCAN+rVV10, 0.33 (29%) in optB88-vdW and 0.29 (25%) in RPBE. In rev-vdW-DF2, all of them were too strong. RPBE's error is mostly that of NH₃ and two alkanes, which it binds too weakly or not at all. In rev-vdW-DF2, 7 differences between them of over 0.2 eV (0.61 on average) were 25% off, and 100% had the right sign. So rev-vdW-DF2 missed our pass mark (0.2 eV and 25%, with differences under 50% off and 85% right in sign). Trends between faces are barely tested. No measured case had a halogen, a precursor or a large ligand, or was on Mo or a compound.", "In all 26 whole reactions that were checked against tabulated enthalpies (of metal halides, carbonyls and RuO₄), all four methods put the way from the gaseous precursor to the film too far uphill, by a mean 1.6 to 1.9 eV a molecule (47% to 57% of the mean size). Their spread doesn't show this error, and how it's shared among the steps is unknown.", "That check is of clean faces. Among spectators only two values were checked, water's binding among O on Ru and CO's barrier to burning among O on Rh (with 0.44 of a layer, against the measured 0.5), and the mean absolute error was 0.18 eV (20% of the mean size) in rev-vdW-DF2, 0.33 (37%) in r²SCAN+rVV10, 0.18 (21%) in optB88-vdW and 0.27 (30%) in RPBE. These are too few for a pass.", "A lower arrangement may exist. A fragment that is no step's reactant has seldom had such a start.", "Of 161 random states and tops on covered faces, a search twice as long from another seed found one lower by over 0.1 eV for 29 (18%), by 1.12 eV at most, and only a higher one for 25. It found one for 1 of the 2 that had none.", "In 14 random cases with no spin in the narrower cells, VASP's r²SCAN+rVV10 gave the saddles' heights over their two ends within 0.008 eV of this program's on average (1.0% of their mean size), and 0.04 eV at worst."], "search": "The learned potential PET-MAD relaxed 56 starts, and then 88 changes to the lowest. The starts brought the free molecule down onto the layer or into a hole in it, or took its poses from the clean face, so a lower form may lie behind a barrier. Another learned potential relaxed the lowest again. DFT relaxed 6 of the proposed structures.", "reaction": "Ni(CO)4(g) → Ni(CO)4*", "its_energy_eV": {"covered": {"rev-vdW-DF2": -0.5, "r²SCAN+rVV10": -0.59, "optB88-vdW": -0.69, "RPBE": 0.3, "range": "0.99 eV, 190% of their mean size (0.19 eV without RPBE)", "signs": "differ, but only by RPBE's"}, "clean": {"rev-vdW-DF2": -0.37, "r²SCAN+rVV10": -0.43, "optB88-vdW": -0.5, "RPBE": 0.2}}, "rise_from_the_clean_face_eV": {"rev-vdW-DF2": -0.12, "r²SCAN+rVV10": -0.16, "optB88-vdW": -0.19, "RPBE": 0.1, "range": "0.29 eV, 204% of their mean size (0.07 eV without RPBE)", "signs": "differ, but only by RPBE's"}, "in_rev-vdW-DF2": {"bonded": "it lies clear of the slab", "bonded_on_the_clean_face": "no bond to the slab", "bonds_to_the_slab_Å": "none, and the nearest contact is 3.59 Å", "own_bonds_Å": {"Ni1–C2": 1.81, "C2–O3": 1.15, "Ni1–C4": 1.81, "C4–O5": 1.15, "Ni1–C6": 1.81, "C6–O7": 1.15, "Ni1–C8": 1.81, "C8–O9": 1.15}, "bader_charge_e": -0.03, "bader_charges_e": {"Ni1": 0.59, "C2": 0.97, "O3": -1.12, "C4": 0.96, "O5": -1.13, "C6": 0.96, "O7": -1.13, "C8": 0.97, "O9": -1.11}, "work_function_eV": {"the_layer_alone": 5.04, "with_it": 4.93}, "wavenumbers_cm-1": "23 28 34 40 42 58 71 75 81 88 91 279 283 284 402 454 456 457 472 474 474 478 480 2013 2017 2042 2097", "to_the_nearest_spectators_Å": ["O5–O(l) 3.08", "O5–O(l) 3.10", "O7–O(l) 3.16"], "structure_Å": "Ni1 0.00 0.00 4.16; C2 -0.71 -1.55 3.55; O3 -1.17 -2.53 3.16; C4 -1.07 1.37 3.68; O5 -1.75 2.25 3.37; C6 1.66 0.26 3.50; O7 2.72 0.45 3.09; C8 0.11 -0.09 5.97; O9 0.18 -0.14 7.11; O(l) -1.43 5.25 2.78; O(l) -4.75 2.66 2.73; O(l) 5.16 -1.53 2.79"}, "run_times": ["a search for a fragment's layers with the learned potential PET-MAD (144 atoms): 4,482 s on 16 vCPUs (AMD EPYC).", "anneals by molecular dynamics, and relaxations with a learned potential, and not DFT (120 atoms): 127 s on one shared H100.", "relaxations with a learned potential, and not DFT, 2 runs (120 to 129 atoms): 1 to 3 s each on one shared H100.", "rev-vdW-DF2 relaxation of a slab in our DFT code, 10 runs (120 to 129 atoms): 114 to 577 s each on 16 vCPUs (AMD EPYC, Intel Xeon).", "rev-vdW-DF2 single point on a slab in our DFT code, with a search for lower electronic states, 7 runs (120 to 129 atoms): 50 to 1,161 s each on 16 vCPUs (AMD EPYC, Intel Xeon).", "a search for a fragment's poses with the learned potential PET-MAD (117 atoms): 2,075 s on 16 vCPUs (Intel Xeon).", "a search for a fragment's poses among spectators with the learned potential PET-MAD (129 atoms): 1,512 s on 16 vCPUs (Intel Xeon).", "r²SCAN+rVV10 single point on a slab in our DFT code, with a search for lower electronic states, 4 runs (120 to 129 atoms): 182 to 521 s each on 16 vCPUs (AMD EPYC, Intel Xeon).", "optB88-vdW single point on a slab in our DFT code, with a search for lower electronic states, 4 runs (120 to 129 atoms): 67 to 249 s each on 16 vCPUs (AMD EPYC, Intel Xeon).", "RPBE single point on a slab in our DFT code, with a search for lower electronic states, 4 runs (120 to 129 atoms): 45 to 78 s each on 16 vCPUs (AMD EPYC, Intel Xeon).", "rev-vdW-DF2 force constants of an adsorbate by finite differences in our DFT code, 2 runs (129 atoms): 1,145 to 1,343 s each on 16 vCPUs (Intel Xeon).", "rev-vdW-DF2 relaxation with a molecule's height held in our DFT code, with the learned potential PET-MAD choosing the steps, 2 runs (129 atoms): 172 to 214 s each on 16 vCPUs (AMD EPYC)."]}